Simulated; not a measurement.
{"formula": "Cu2TiS3", "space_group": "C2/m", "property": "Seebeck coefficient against doping and temperature", "of": {"carriers": "electrons"}, "method": {"name": "Boltzmann equation at a constant relaxation time, on HSE06's bands with spin–orbit coupling, as our own script fitted them to its levels and r²SCAN's", "program": "The DFT code and BoltzTraP2 26.3.1", "known_error": "In our tests on 16 doped crystals with gaps under 1 eV in r²SCAN, it missed 66 measured coefficients by 20 μV/K in the median, and nine in ten by under 70."}, "notes": ["BoltzTraP2 interpolated the bands from 351 k-points that symmetry leaves distinct, and misses further points near the edges by about 4 meV.", "Each mass is that of one parabolic band with as many electrons and the same conductivity or Seebeck coefficient. Those are of the electrons alone, and count the undoped crystal's own among them.", "The values without an axis are for grains of all orientations side by side. In so low a symmetry the axes are the conductivity's principal ones, which are found anew at each doping and temperature.", "While one sign of carrier conducts, the coefficient depends on how the relaxation time changes with energy, and not on its length. The second set of values has scattering in proportion to the density of states, which in doped crystals missed measurements by more, nearly always falling short, and sometimes had the wrong sign.", "The highest power factor is sought among the dopings of 10¹⁷ to 10²¹ per cm³ that give the coefficient the carriers' own sign, and leave the Fermi level within 0.5 eV of the gap.", "Doping only moves the Fermi level in the static crystal's bands, which is crude at 10²¹ per cm³. Phonon drag and polarons are left out, and whether the crystal can be so doped or so heated isn't calculated.", "The remaining notes are on the crystal's structure and ground state.", "r²SCAN puts Cu's and Ag's filled d levels too high, so such a compound's gap is typically 0.6 to 1.1 eV too narrow, and can close."], "caution": "Some of these results are doubtful; see the notes after them.", "structure": {"cell": {"a": 17.871, "b": 3.605, "c": 6.39, "beta": 93.38}, "sites": [["Cu", "4i", 0.0383, 0, 0.1761], ["Cu", "4i", 0.2952, 0, 0.5455], ["Ti", "4i", 0.3513, 0, 0.946], ["S", "4i", 0.0917, 0, 0.8541], ["S", "4i", 0.2424, 0, 0.2132], ["S", "4i", 0.4179, 0, 0.6464]], "relaxed_in": "r²SCAN", "starting_structure": "a calculated one from the Alexandria database"}, "values": {"net_doping_per_cm3": [1e+18, 1e+19, 1e+20, 1e+21], "seebeck_coefficient_microvolt_per_K": {"300 K": [-565, -367, -179, -35], "600 K": [-644, -446, -250, -63], "900 K": [-435, -478, -284, -90]}, "seebeck_coefficient_with_scattering_by_density_of_states_microvolt_per_K": {"300 K": [-523, -326, -142, -20], "600 K": [-605, -407, -214, -44], "900 K": [-476, -445, -252, -64]}, "seebeck_coefficient_by_axis_microvolt_per_K": {"best conducting": {"300 K": [-570, -372, -184, -41], "600 K": [-652, -454, -258, -74], "900 K": [-512, -488, -293, -99]}, "second": {"300 K": [-558, -360, -172, -25], "600 K": [-632, -434, -238, -42], "900 K": [-435, -462, -267, -66]}, "third": {"300 K": [-568, -370, -175, -36], "600 K": [-636, -439, -242, -65], "900 K": [27, -466, -287, -111]}}, "conductivity_over_relaxation_time_1e18_per_ohm_m_s": {"300 K": [0.024, 0.24, 2.4, 23], "600 K": [0.024, 0.24, 2.3, 20], "900 K": [0.03, 0.22, 2.1, 18]}, "conductivity_over_relaxation_time_by_axis_1e18_per_ohm_m_s": {"best conducting": {"300 K": [0.039, 0.39, 4.0, 41], "600 K": [0.04, 0.4, 4.1, 38], "900 K": [0.05, 0.39, 3.9, 34]}, "second": {"300 K": [0.029, 0.28, 2.8, 23], "600 K": [0.026, 0.26, 2.6, 19], "900 K": [0.031, 0.23, 2.2, 16]}, "third": {"300 K": [0.0045, 0.045, 0.46, 3.7], "600 K": [0.0043, 0.043, 0.42, 3.3], "900 K": [0.0084, 0.039, 0.38, 3.1]}}, "undoped_seebeck_coefficient_microvolt_per_K": {"600 K": 168, "900 K": 100}, "undoped_seebeck_coefficient_with_scattering_by_density_of_states_microvolt_per_K": {"600 K": 96, "900 K": -60}, "undoped_seebeck_coefficient_by_axis_microvolt_per_K": {"best conducting": {"600 K": -88, "900 K": -56}, "second": {"600 K": 214, "900 K": 117}, "third": {"600 K": 667, "900 K": 491}}, "undoped_conductivity_over_relaxation_time_1e18_per_ohm_m_s": {"600 K": 0.00043, "900 K": 0.021}, "undoped_conductivity_over_relaxation_time_by_axis_1e18_per_ohm_m_s": {"best conducting": {"600 K": 0.00057, "900 K": 0.031}, "second": {"600 K": 0.00046, "900 K": 0.022}, "third": {"600 K": 0.00025, "900 K": 0.011}}, "undoped_carriers_of_each_sign_per_cm3": {"600 K": 7800000000000000.0, "900 K": 4.5e+17}, "fermi_level_above_the_conduction_band_bottom_eV": {"300 K": [-0.11, -0.05, 0.03, 0.21], "600 K": [-0.26, -0.14, -0.02, 0.2], "900 K": [-0.43, -0.26, -0.08, 0.18]}, "conductivity_mass_in_electron_masses": {"300 K": [1.2, 1.2, 1.2, 1.2], "600 K": [1.2, 1.2, 1.2, 1.4], "900 K": [1.3, 1.3, 1.3, 1.6]}, "seebeck_mass_in_electron_masses": {"300 K": [1.7, 1.7, 1.7, 1.2], "600 K": [1.6, 1.6, 1.6, 1.1], "900 K": [1.4, 1.4, 1.4, 1.1]}, "highest_power_factor_over_relaxation_time_1e10_W_per_m_K2_s": {"300 K": 8.3, "600 K": 18, "900 K": 23}, "doping_at_that_power_factor_per_cm3": {"300 K": 2e+20, "600 K": 3e+20, "900 K": 3e+20}, "seebeck_coefficient_at_that_power_factor_microvolt_per_K": {"300 K": -126, "600 K": -164, "900 K": -179}, "gap_of_these_bands_eV": 1.03}, "ground_state": {"method": "r²SCAN", "program": "dft", "energy_above_hull_meV_per_atom": 20, "magnetic_order": "none"}, "notes_on_the_results": {"notes": ["The bands are r²SCAN's, corrected by a fit to HSE06's own levels at 51 k-points. Near the edges the fit misses a point that is left out of it by about 12 meV, on average.", "The bands have a gap of 1.03 eV, against a gap of 0.43 eV in r²SCAN with spin–orbit coupling.", "Within 0.3 eV of their bottom, the conduction bands have minima at the zone-boundary point k = (0, 0, 0.5) (one valley). Here k is in the reciprocal axes of the conventional cell. Near the valence band's top the fit misses one of HSE06's own levels by 41 meV. Valleys with a barrier of under 15 meV between them count as one.", "The undoped crystal's own electrons and holes change the coefficient by 10 μV/K or more up to 10¹⁸ per cm³ at 900 K, and the second set's often at heavier doping and lower temperature too. Those values hang on the gap, and on giving electrons and holes the same relaxation time.", "The undoped values hang on the gap, and the coefficient above all on the assumption that electrons and holes have the same relaxation time. At 900 K the two sets disagree even in its sign, so the bands alone don't settle it. At 600 K they hold only for a perfect crystal, since a real one's defects can outnumber so few carriers. At 300 K the gap is too wide for the sums to give them."]}, "run_times": {"this_property": ["r²SCAN+SOC single point with band energies, 8 runs (12 atoms, 135 k-points): from 12 s (bands at 9 k-points) to 44 s (bands at 66 k-points) on 16 vCPUs, summing to 4.0 min.", "Gaussian-process model of a hybrid's correction to the bands, 4 runs: 1 to 2 s each on 4 vCPUs (Intel Xeon), summing to 7 s.", "HSE06+SOC single point with band energies, 3 runs (12 atoms, 25 k-points, light settings): from 55 s to 90 s (both of those: bands at 12 k-points) on 16 vCPUs, summing to 3.4 min.", "BoltzTraP2, band interpolation and Boltzmann transport (12 atoms, 11 bands, 351 irreducible k-points): 6 s on 4 vCPUs (Intel Xeon).", "BoltzTraP2, band interpolation and search for valleys (12 atoms, 11 bands, 351 irreducible k-points): 4 s on 4 vCPUs (Intel Xeon).", "Together these used 2.0 vCPU-hours."]}}